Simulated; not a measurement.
{"subject": "A step of wet etching: the Si–H bond of Si(OSiH₃)₃–H, attacked in water by HF₂⁻ with NH₄⁺, with 3 further water molecules", "context": "The cluster is a free molecule that stands for one site of silicon's native oxide, with no lattice to hold it. The etchant is met in buffered HF. Clusters and etchants are crossed systematically, so this needn't be a workable etch, and one step's rate isn't a film's etch rate.", "cluster_smiles": "[SiH3]O[Si:1](O[SiH3])(O[SiH3])[H:2]", "etchant_smiles": "[F-:3].F.[NH4+]", "numbered_atoms": "1 is the centre, 2 leaves it, and 3 or an atom like it attacks. Protons on N, O, S and halogens are free to move, so the names are of the starting forms.", "total_charge": 0, "method": {"search": "A learned potential (OrbMol-v2), with a correction for the solvent that we fitted to DFT, searched at random for the complexes, intermediates and saddles, with protons passing directly or by way of the other molecules. It kept only paths on which the named etchant breaks the named bond, though a water may bind the centre too, and which leave the cluster's other bonds whole. So an attack by another of the molecules, on another bond or on a capping group may be faster. Most of that search ran on a quicker network that we taught to copy the potential, which then refined the lowest. All structures are closed shells, so no path by way of radicals, or of the solid's own electrons and holes, was searched.", "structures_and_vibrations": "B3LYP-D4 in PySCF, in a C-PCM continuum of water with SMD's radii (but at least 2 Å for metals), then converged the lowest candidates, followed each saddle downhill to both its ends by relaxations in short steps, and gave the vibrations, by differences of its forces. Its basis is def2-SVP on H to F, and def2-TZVP on heavier atoms without the main groups' f functions, with diffuse functions on N, chalcogens and halogens. Every structure, vibration and energy here is from DFT or beyond. ", "energies": "Final energies are single points by PySCF, in the def2-TZVPD basis with density fitting, in SMD's continuum of water at 25 °C, with SMD18's radii for Br and I and at least 2 Å for each metal. Elements past Kr have def2's scalar-relativistic core potentials, and there is no other relativity, no spin–orbit coupling and no counterpoise correction. The second continuum is C-PCM, with 1.2 times the van der Waals radii (1.32 Å for H, and at least 2.4 Å for metals) and no surface tensions. The values in a vacuum are on the same structures. There most ions with two or more negative charges don't bind their last electrons, which only the basis holds in. CCSD(T) is a composite estimate of its basis limit in a vacuum, with ωB97M-V's solvation energy added: Hartree–Fock in quadruple zeta, MP2's correlation extrapolated from triple and quadruple zeta (both by PySCF), and Psi4's DLPNO-CCSD(T) less its local MP2 in triple zeta, with its normal cut-offs, but for a tight one on pairs and looser ones on triples. The bases are jun-cc-pV(n+d)Z for H, B to F and Al to Cl, cc-pwCVnZ for the d block, and aug-cc-pwCVnZ less its highest diffuse shell for the heavier p block, with core potentials from Cu on. The d block's outer cores and the heavier p block's d shells are correlated, and other cores are frozen. On 14 small reactions of ours, the local approximation was 0.014 eV (0.6% of their mean size) from canonical CCSD(T) on average, and at most 0.04 eV (3%), and bound every complex a little too weakly.", "charges_and_bond_orders": "Charges, Wiberg's bond orders (both in intrinsic atomic orbitals) and frontier levels are ωB97M-V's in SMD. Atoms are numbered by their lines in that point's own structure, and angles are in degrees.", "free_energies": "A free energy adds to each method's energy the zero-point and thermal terms of a rigid rotor and harmonic oscillator, with Grimme's free-rotor entropy for soft modes, at 1 mol/L. Each state is the lowest arrangement that was found for it, with no symmetry number or entropy of conformers, so values are for one bond. Changes of conformer and of hydrogen bonds, the moves of protons away from an intermediate's centre or within the reactants' and products' complexes, and a metal's uptake of water are all taken to be fast.", "barriers_and_rates": "The barrier is the largest rise in free energy along the path, from the separate reactants, their complex, or any intermediate that is reached before that rise's top. B3LYP-D4, with estimated thermal terms, judges which minima off the path are so reached. But where such a minimum seemed deep enough to raise the barrier, and its way in lay within about 30 kJ/mol of that top, ωB97M-V at 25 °C settles it for all methods. Every method's barrier is along the path that is lowest by ωB97M-V, which needn't be its own lowest. Rates are Eyring's, with no tunnelling or recrossing. The continuum is that of pure water at 25 °C at every temperature, which is a rough stand-in for a hot or concentrated bath, and its own entropy is counted in the energy. Bringing molecules together costs a gas's entropy here, so a barrier from the separate reactants probably grows too fast with temperature, by roughly 15 kJ/mol in 100 K, and these rates give no reliable activation energy."}, "known_errors": "These calculations missed their check against measurements, in every method. On 31 measured rates of molecules in water, ωB97M-V's barriers are 13 kJ/mol (17%) off on average, which is over a hundredfold in rate. It orders 49 of 53 clearly different pairs of molecules' rates rightly, but its differences are about as far off as the measured ones are large. Against 19 etch rates of Si, Ge and their compounds, each taken as one site's barrier, it's 27 kJ/mol (30%) off, and orders only 16 of 21 clear pairs rightly, so it doesn't predict selectivities. Its 22 activation energies are 30 kJ/mol (51%) too low on average. No molecule tested an oxidation, fluoride's attack on Si, or any bond of Si or Ge but Si–O, and nothing tested HfO₂, ZrO₂, a low-k film or any III–V compound but AlN. For Si–Si and Si–H bonds, ωB97M-V's barriers are 4 kJ/mol (5%) off on average against five etch rates of silicon, in baths with no oxidant. In our own tests, three new searches in place of the one, with an earlier and less thorough way of following them up, moved 102 barriers by 4 kJ/mol (6%) on average, 13 of them by over 10, and by at most 26. Converging and vibrating the structures again in a triple-zeta basis on every atom moved 21 smaller cases' barriers by 1.2 kJ/mol (1.4%) on average, and by at most 4. The forces leave out the grid's response. Adding it, on a finer grid, moved 34 structures' free energies by 0.3 kJ/mol on average (0.4% of a typical barrier), and by at most 3.", "separate_reactants": {"about": "The zero of every level is the cluster alone at 1 mol/L, and the etchant together with its waters at 1 mol/L, each in the continuum. That leaves out the coming together of HF₂⁻ and NH₄⁺ from a dilute bath, whose free energy is +11 kJ/mol by ωB97M-V at 1 mol/L, from three waters round each.", "cluster": {"centre": "Si3", "centre's_charge": 1.69, "centre's_neighbours": [{"atoms": "Si3–H11", "group": "H, which leaves", "length_ang": 1.463, "bond_order": 0.85, "charge": -0.19}, {"atoms": "Si3–O2", "group": "O(Si)", "length_ang": 1.627, "bond_order": 0.73, "charge": -1.02, "hydrogen_bonds_accepted": 0, "angle_from_the_leaving_atom": 109}, {"atoms": "Si3–O4", "group": "O(Si)", "length_ang": 1.628, "bond_order": 0.73, "charge": -1.02, "hydrogen_bonds_accepted": 0, "angle_from_the_leaving_atom": 109}, {"atoms": "Si3–O6", "group": "O(Si)", "length_ang": 1.628, "bond_order": 0.73, "charge": -1.02, "hydrogen_bonds_accepted": 0, "angle_from_the_leaving_atom": 109}], "highest_filled_eV": -10.949, "lowest_empty_eV": 0.882}, "etchant_with_its_waters": {"molecules": "HF₂⁻ + NH₄⁺ + 3 H₂O", "highest_filled_eV": -11.541}}, "mechanism": "associative: the centre takes a new group, and the bond breaks afterwards", "lowest_path_found": [{"point": "the reactants' complex", "molecules": "Si₄H₁₀O₃ + HF₂⁻ + NH₄⁺ + 3 H₂O", "free_energy_at_25_C_kJ_per_mol": {"ωB97M-V": 34.8, "PBE0-D3(BJ)": 32.1, "r²SCAN-D4": 31.3, "LC-ωPBE-D3(BJ)": 35.2, "ωB97M-V in C-PCM": 40.8}, "energy_without_thermal_terms_by_ωB97M-V_kJ_per_mol": -27.5, "centre": "Si3", "centre's_charge": 1.69, "centre's_neighbours": [{"atoms": "Si3–H8", "group": "H, which leaves", "length_ang": 1.467, "bond_order": 0.84, "charge": -0.2}, {"atoms": "Si3–O2", "group": "O(Si)", "length_ang": 1.633, "bond_order": 0.72, "charge": -1.0, "hydrogen_bonds_accepted": 1, "angle_from_the_leaving_atom": 111}, {"atoms": "Si3–O4", "group": "O(Si)", "length_ang": 1.617, "bond_order": 0.76, "charge": -1.01, "hydrogen_bonds_accepted": 0, "angle_from_the_leaving_atom": 111}, {"atoms": "Si3–O6", "group": "O(Si)", "length_ang": 1.636, "bond_order": 0.71, "charge": -1.01, "hydrogen_bonds_accepted": 1, "angle_from_the_leaving_atom": 110}], "imaginary_modes_counted_as_real_per_cm": ["10i"]}, {"point": "saddle 1", "what": "Between the two ends of its descents, Si3–F9 forms.", "unstable_mode_per_cm": "92i", "that_mode_mostly_changes": ["Si3–F9"], "free_energy_at_25_C_kJ_per_mol": {"ωB97M-V": 52.4, "PBE0-D3(BJ)": 58.3, "r²SCAN-D4": 47.0, "LC-ωPBE-D3(BJ)": 56.1, "ωB97M-V in C-PCM": 56.1}, "energy_without_thermal_terms_by_ωB97M-V_kJ_per_mol": -22.3, "centre": "Si3", "centre's_charge": 1.64, "centre's_neighbours": [{"atoms": "Si3–H8", "group": "H, which leaves", "length_ang": 1.456, "bond_order": 0.84, "charge": -0.2}, {"atoms": "Si3–O2", "group": "O(Si)", "length_ang": 1.638, "bond_order": 0.72, "charge": -1.01, "hydrogen_bonds_accepted": 0, "angle_from_the_leaving_atom": 117}, {"atoms": "Si3–O4", "group": "O(Si)", "length_ang": 1.637, "bond_order": 0.73, "charge": -1.0, "hydrogen_bonds_accepted": 0, "angle_from_the_leaving_atom": 118}, {"atoms": "Si3–O6", "group": "O(Si)", "length_ang": 1.686, "bond_order": 0.63, "charge": -1.01, "hydrogen_bonds_accepted": 1, "angle_from_the_leaving_atom": 100}, {"atoms": "Si3–F9", "group": "F", "length_ang": 2.329, "bond_order": 0.16, "charge": -0.66, "hydrogen_bonds_accepted": 2, "angle_from_the_leaving_atom": 74}]}, {"point": "intermediate 1", "what": "an adduct", "molecules": "Si₄H₁₀O₃F⁻ + HF + NH₄⁺ + 3 H₂O", "free_energy_at_25_C_kJ_per_mol": {"ωB97M-V": 35.5, "PBE0-D3(BJ)": 42.7, "r²SCAN-D4": 30.3, "LC-ωPBE-D3(BJ)": 40.0, "ωB97M-V in C-PCM": 38.9}, "energy_without_thermal_terms_by_ωB97M-V_kJ_per_mol": -38.9, "centre": "Si3", "centre's_charge": 1.63, "centre's_neighbours": [{"atoms": "Si3–H8", "group": "H, which leaves", "length_ang": 1.472, "bond_order": 0.82, "charge": -0.23}, {"atoms": "Si3–O2", "group": "O(Si)", "length_ang": 1.664, "bond_order": 0.69, "charge": -1.01, "hydrogen_bonds_accepted": 0, "angle_from_the_leaving_atom": 122}, {"atoms": "Si3–O4", "group": "O(Si)", "length_ang": 1.662, "bond_order": 0.69, "charge": -1.01, "hydrogen_bonds_accepted": 0, "angle_from_the_leaving_atom": 121}, {"atoms": "Si3–O6", "group": "O(Si)", "length_ang": 1.758, "bond_order": 0.54, "charge": -1.01, "hydrogen_bonds_accepted": 1, "angle_from_the_leaving_atom": 92}, {"atoms": "Si3–F9", "group": "F", "length_ang": 1.856, "bond_order": 0.37, "charge": -0.61, "hydrogen_bonds_accepted": 2, "angle_from_the_leaving_atom": 84}]}, {"point": "saddle 2", "what": "Between the two ends of its descents, Si1–F10 forms, Si3–H8 breaks and H24 moves from F10 to H8.", "unstable_mode_per_cm": "375i", "that_mode_mostly_changes": ["F10–H24", "H8–H24", "Si3–H8"], "free_energy_at_25_C_kJ_per_mol": {"ωB97M-V": 78.7, "PBE0-D3(BJ)": 76.6, "r²SCAN-D4": 65.0, "LC-ωPBE-D3(BJ)": 81.2, "ωB97M-V in C-PCM": 84.6}, "energy_without_thermal_terms_by_ωB97M-V_kJ_per_mol": 17.3, "centre": "Si3", "centre's_charge": 1.85, "centre's_neighbours": [{"atoms": "Si3–H8", "group": "H₂, which leaves", "length_ang": 1.872, "bond_order": 0.29, "charge": -0.31}, {"atoms": "Si3–O2", "group": "O(Si)", "length_ang": 1.643, "bond_order": 0.69, "charge": -1.01, "hydrogen_bonds_accepted": 1, "angle_from_the_leaving_atom": 88}, {"atoms": "Si3–O4", "group": "O(Si)", "length_ang": 1.639, "bond_order": 0.72, "charge": -1.01, "hydrogen_bonds_accepted": 0, "angle_from_the_leaving_atom": 83}, {"atoms": "Si3–O6", "group": "O(Si)", "length_ang": 1.635, "bond_order": 0.72, "charge": -1.01, "hydrogen_bonds_accepted": 0, "angle_from_the_leaving_atom": 85}, {"atoms": "Si3–F9", "group": "F", "length_ang": 1.676, "bond_order": 0.52, "charge": -0.6, "hydrogen_bonds_accepted": 1, "angle_from_the_leaving_atom": 177}], "other_changing_bonds": [{"atoms": "H8–H24", "length_ang": 1.015, "bond_order": 0.4}, {"atoms": "F10–H24", "length_ang": 1.135, "bond_order": 0.41}]}, {"point": "the products' complex", "molecules": "Si₄H₉O₃F₂⁻ + NH₄⁺ + H₂ + 3 H₂O", "free_energy_at_25_C_kJ_per_mol": {"ωB97M-V": -85.3, "PBE0-D3(BJ)": -64.7, "r²SCAN-D4": -86.1, "LC-ωPBE-D3(BJ)": -72.5, "ωB97M-V in C-PCM": -82.4}, "energy_without_thermal_terms_by_ωB97M-V_kJ_per_mol": -136.9, "centre": "Si3", "centre's_charge": 1.92, "centre's_neighbours": [{"atoms": "Si3–H8", "group": "H₂, which leaves", "length_ang": 4.326, "bond_order": 0, "charge": 0.01}, {"atoms": "Si3–O2", "group": "O(Si)", "length_ang": 1.657, "bond_order": 0.7, "charge": -1.01, "hydrogen_bonds_accepted": 0}, {"atoms": "Si3–O4", "group": "O(Si)", "length_ang": 1.671, "bond_order": 0.67, "charge": -1.0, "hydrogen_bonds_accepted": 1}, {"atoms": "Si3–O6", "group": "O(Si)", "length_ang": 1.672, "bond_order": 0.66, "charge": -1.0, "hydrogen_bonds_accepted": 1}, {"atoms": "Si3–F9", "group": "F", "length_ang": 1.717, "bond_order": 0.47, "charge": -0.61, "hydrogen_bonds_accepted": 1}, {"atoms": "Si3–F10", "group": "F", "length_ang": 1.746, "bond_order": 0.46, "charge": -0.62, "hydrogen_bonds_accepted": 0}]}], "barrier": {"at_25_C_kJ_per_mol": {"ωB97M-V": 78.7, "PBE0-D3(BJ)": 76.6, "r²SCAN-D4": 65.0, "LC-ωPBE-D3(BJ)": 81.2, "ωB97M-V in C-PCM": 84.6}, "range_over_the_methods_kJ_per_mol": 19.6, "that_range_as_percent_of_ωB97M-V's_barrier": 25, "by_ωB97M-V_it_runs": "from the separate reactants to saddle 2", "its_parts_by_ωB97M-V_kJ_per_mol": {"energy_in_a_vacuum": 16.0, "the_continuum": 1.3, "zero_point_energy": 2.7, "thermal_enthalpy": -0.2, "minus_T_times_entropy": 59.0}, "the_same_rise_by_the_structures'_B3LYP-D4_kJ_per_mol": 98.0}, "rates": [{"celsius": 25, "barrier_by_ωB97M-V_kJ_per_mol": 78.7, "log10_of_the_rate_per_second_with_1_mol_per_L_of_etchant_with_its_parts_together": {"ωB97M-V": -1.0, "PBE0-D3(BJ)": -0.6, "r²SCAN-D4": 1.4, "LC-ωPBE-D3(BJ)": -1.4, "ωB97M-V in C-PCM": -2.0}}, {"celsius": 80, "barrier_by_ωB97M-V_kJ_per_mol": 89.5, "log10_of_the_rate_per_second_with_1_mol_per_L_of_etchant_with_its_parts_together": {"ωB97M-V": -0.4, "PBE0-D3(BJ)": -0.1, "r²SCAN-D4": 1.7, "LC-ωPBE-D3(BJ)": -0.7, "ωB97M-V in C-PCM": -1.2}}], "net_reaction": {"about": "That bond's reaction with the neutral reagent, between separate molecules in the continuum with no explicit water, each at 1 mol/L but for water, which is pure. Against eight measured equilibria, ωB97M-V's net reactions are 28 kJ/mol (109%) too favourable for the four in which HF replaces a borate's OH, and 6 (47%) off on average for the rest. Against the NBS tables (Wagman et al., J. Phys. Chem. Ref. Data 11, Suppl. 2, 1982), ωB97M-V in SMD hydrates a lone HF 14 kJ/mol (43%) too weakly, and a water 4 kJ/mol (16%) too strongly, which by itself makes the side with HF too high.", "smiles": "F + [SiH3]O[SiH](O[SiH3])O[SiH3] >> F[Si](O[SiH3])(O[SiH3])O[SiH3] + [H][H]", "free_energy_at_25_C_kJ_per_mol": {"ωB97M-V": -117.5, "PBE0-D3(BJ)": -108.8, "r²SCAN-D4": -126.5, "LC-ωPBE-D3(BJ)": -111.9, "CCSD(T)": -118.0, "ωB97M-V in C-PCM": -123.5}, "energy_without_thermal_terms_by_ωB97M-V_kJ_per_mol": -113.9}, "other_saddles_or_held_points": {"about": "These are the structures' own B3LYP-D4 energies, with no thermal terms, above the reactants' complex. None is on the paths above.", "list": [{"between": ["an adduct", "an adduct"], "is_a_saddle": true, "energy_kJ_per_mol": 38.0, "changing_bonds_ang": ["O–H 1.25", "O–H 1.17"]}, {"between": ["intermediate 1", "an adduct"], "is_a_saddle": true, "energy_kJ_per_mol": 60.8, "changing_bonds_ang": ["Si–F 2.21", "F–H 1.26", "O–H 1.04", "O–H 1.11", "O–H 1.52"]}, {"between": ["the products' complex", "a side reaction's product"], "is_a_saddle": true, "energy_kJ_per_mol": 74.5, "changing_bonds_ang": ["Si–H 1.64", "H–H 1.03", "O–H 1.56", "O–H 1.02", "O–H 1.19"]}, {"between": ["the products' complex", "an adduct"], "is_a_saddle": true, "energy_kJ_per_mol": 79.9, "changing_bonds_ang": ["Si–H 1.64", "H–H 1.03", "O–H 1.57", "O–H 1.02", "O–H 1.19"]}, {"between": ["the products' complex", "an adduct"], "is_a_saddle": true, "energy_kJ_per_mol": 80.1, "changing_bonds_ang": ["Si–H 1.65", "H–H 0.99", "O–H 1.23"]}]}, "starts_in_the_search": 8277, "series": ["Si–H, with SiH₃ or OSiH₃ on the centre, in which what changes is the number of OSiH₃ groups on the centre", "Si(OSiH₃)₃–H with each etchant"], "structures_ang": {"the separate cluster": ["Si 1.276 -0.475 -2.249", "O 0.045 0.480 -1.705", "Si -1.075 0.769 -0.561", "O -0.399 1.595 0.669", "Si 0.950 1.862 1.581", "O -1.669 -0.642 -0.009", "Si -1.509 -1.902 1.044", "H 1.302 -1.741 -1.478", "H 2.558 0.246 -2.074", "H 1.051 -0.760 -3.684", "H -2.163 1.560 -1.137", "H 2.108 1.162 0.973", "H 0.714 1.347 2.949", "H 1.207 3.319 1.628", "H -1.102 -3.111 0.291", "H -2.815 -2.134 1.702", "H -0.480 -1.574 2.061"], "the reactants' complex": ["Si 0.000 1.900 1.952", "O 0.337 0.294 1.669", "Si -0.337 -1.181 1.860", "O 0.490 -2.216 0.933", "Si 0.486 -3.433 -0.183", "O -1.891 -1.104 1.351", "Si -3.459 -1.424 1.795", "H -0.287 -1.593 3.268", "F 0.879 2.639 -2.498", "F -1.193 2.618 -1.487", "N 1.016 -0.119 -2.316", "O 2.726 0.046 -0.052", "O 3.027 2.654 -0.916", "O -1.679 -0.078 -1.396", "H 0.314 2.211 3.366", "H 0.857 2.697 1.053", "H -1.433 2.155 1.690", "H 1.233 -2.981 -1.378", "H 1.149 -4.617 0.408", "H -0.911 -3.761 -0.553", "H -3.487 -1.843 3.215", "H -4.250 -0.188 1.604", "H -3.980 -2.504 0.929", "H -0.235 2.651 -1.950", "H 1.056 0.874 -2.621", "H 0.044 -0.302 -1.985", "H 1.683 -0.230 -1.520", "H 1.261 -0.751 -3.084", "H 2.021 0.074 0.620", "H 2.897 0.993 -0.274", "H 2.876 3.284 -0.196", "H 2.222 2.721 -1.486", "H -1.812 -0.385 -0.482", "H -1.620 0.900 -1.337"], "saddle 1": ["Si 1.710 -0.704 -1.588", "O 0.700 -0.336 -0.341", "Si -0.809 -0.727 0.163", "O -0.849 -2.018 1.168", "Si -0.244 -2.397 2.659", "O -1.473 -1.372 -1.246", "Si -1.969 -2.849 -1.780", "H -1.738 0.368 0.406", "F -0.062 0.329 2.099", "F 2.056 2.541 -0.890", "N 2.353 1.210 1.585", "O -0.285 2.905 -1.055", "O -1.584 1.098 -2.664", "O -1.001 2.704 1.534", "H 1.615 -2.149 -1.913", "H 3.092 -0.395 -1.158", "H 1.368 0.083 -2.795", "H -1.000 -1.747 3.752", "H -0.426 -3.866 2.787", "H 1.202 -2.102 2.765", "H -0.874 -3.845 -1.678", "H -2.365 -2.698 -3.200", "H -3.132 -3.328 -0.992", "H 1.009 2.684 -0.993", "H 3.028 0.444 1.491", "H 2.668 1.836 2.333", "H 1.391 0.815 1.812", "H 2.304 1.732 0.690", "H -0.761 2.225 -1.601", "H -0.620 2.827 -0.117", "H -1.646 0.189 -2.304", "H -2.503 1.379 -2.792", "H -0.657 1.813 1.814", "H -0.499 3.350 2.052"], "intermediate 1": ["Si 1.678 -0.726 -1.635", "O 0.851 -0.354 -0.265", "Si -0.673 -0.653 0.330", "O -0.862 -2.086 1.150", "Si -0.485 -2.642 2.652", "O -1.279 -1.288 -1.193", "Si -1.802 -2.766 -1.667", "H -1.721 0.380 0.364", "F -0.093 0.147 1.901", "F 2.026 2.621 -0.968", "N 2.385 1.375 1.498", "O -0.321 2.932 -1.079", "O -1.606 1.067 -2.581", "O -0.917 2.759 1.572", "H 1.602 -2.178 -1.933", "H 3.098 -0.370 -1.399", "H 1.178 0.029 -2.808", "H -1.274 -1.956 3.704", "H -0.823 -4.087 2.670", "H 0.961 -2.488 2.943", "H -0.773 -3.819 -1.474", "H -2.124 -2.687 -3.115", "H -3.031 -3.178 -0.939", "H 0.967 2.742 -1.051", "H 3.163 0.709 1.451", "H 2.567 2.052 2.247", "H 1.502 0.859 1.685", "H 2.298 1.868 0.585", "H -0.799 2.230 -1.600", "H -0.621 2.864 -0.134", "H -1.561 0.173 -2.161", "H -2.551 1.277 -2.621", "H -0.643 1.849 1.816", "H -0.314 3.344 2.056"], "saddle 2": ["Si 1.335 2.542 1.225", "O 0.201 1.490 0.639", "Si -0.474 1.001 -0.777", "O -0.427 2.000 -2.075", "Si 0.652 2.327 -3.288", "O -0.794 -0.595 -0.934", "Si -0.107 -1.967 -1.542", "H 1.249 0.546 -1.354", "F -2.044 1.399 -0.348", "F 2.978 0.014 -0.191", "N -0.207 -0.812 2.508", "O 2.368 -1.673 1.801", "O -3.820 -0.698 0.142", "O -2.339 -2.436 1.664", "H 2.084 1.858 2.302", "H 2.246 2.979 0.144", "H 0.635 3.723 1.783", "H -0.011 3.316 -4.170", "H 0.963 1.103 -4.061", "H 1.901 2.907 -2.744", "H -1.172 -2.996 -1.570", "H 1.002 -2.428 -0.678", "H 0.396 -1.732 -2.916", "H 2.062 0.296 -0.799", "H 0.737 -1.203 2.267", "H -0.281 -0.686 3.522", "H -0.298 0.102 2.043", "H -0.970 -1.451 2.178", "H 2.610 -1.071 1.056", "H 2.347 -2.557 1.403", "H -4.580 -0.332 0.618", "H -3.240 0.068 -0.040", "H -2.105 -3.188 1.100", "H -2.895 -1.847 1.095"], "the products' complex": ["Si 0.682 3.401 1.486", "O 0.410 2.194 0.398", "Si -0.500 0.809 0.400", "O -2.059 0.788 -0.199", "Si -3.517 1.139 0.508", "O 0.139 -0.622 0.981", "Si 0.282 -1.219 2.520", "H 3.714 0.545 1.339", "F 0.085 0.423 -1.168", "F -1.110 1.194 1.990", "N -0.014 -2.505 -1.238", "O 2.708 0.299 -1.838", "O -2.198 -1.043 -2.369", "O 2.386 -2.279 -2.732", "H -0.562 4.150 1.787", "H 1.259 2.877 2.747", "H 1.658 4.326 0.861", "H -4.532 0.989 -0.562", "H -3.547 2.530 1.016", "H -3.831 0.192 1.604", "H 1.047 -2.483 2.394", "H 1.027 -0.283 3.393", "H -1.043 -1.518 3.113", "H 2.281 -2.243 -3.695", "H 0.155 -1.927 -0.395", "H 0.836 -2.479 -1.847", "H -0.832 -2.096 -1.739", "H 1.776 0.420 -1.557", "H 3.217 0.340 -1.013", "H -0.217 -3.471 -0.965", "H -3.084 -1.432 -2.310", "H -2.180 -0.347 -1.677", "H 2.974 0.680 1.225", "H 2.591 -1.349 -2.460"]}, "run_times": ["search by a learned potential (OrbMol-v2) plus a model of solvation (34 atoms): 805 s on 32 vCPUs (Intel Xeon).", "convergence of saddles, with the descents to their ends, by B3LYP-D4 in C-PCM water, in PySCF, 7 runs (34 atoms): 626 to 2,760 s each on 16 vCPUs (AMD EPYC, Intel Xeon).", "relaxation of the lowest candidates by B3LYP-D4 in C-PCM water, in PySCF, 3 runs (34 atoms): 780 to 848 s each on 16 vCPUs (AMD EPYC, Intel Xeon).", "vibrations by B3LYP-D4 in C-PCM water, in PySCF, 5 runs (34 atoms): 742 to 1,293 s each on 32 vCPUs (AMD EPYC, Intel Xeon).", "search by a learned potential (OrbMol-v2) plus a model of solvation, 3 runs (17 atoms): 192 to 483 s each on 16 vCPUs (AMD EPYC).", "relaxation of the lowest candidates by B3LYP-D4 in C-PCM water, in PySCF, 2 runs (17 atoms): 175 to 213 s each on 8 vCPUs (AMD EPYC).", "vibrations by B3LYP-D4 in C-PCM water, in PySCF, 3 runs (17 atoms): 161 to 227 s each on 16 vCPUs (AMD EPYC).", "relaxation of the lowest candidates by B3LYP-D4 in C-PCM water, in PySCF, 3 runs (2 to 17 atoms): 12 to 150 s each on 4 vCPUs (AMD EPYC).", "search by a learned potential (OrbMol-v2) plus a model of solvation, 2 runs (2 atoms): 11 to 13 s each on 4 vCPUs (AMD EPYC).", "vibrations by B3LYP-D4 in C-PCM water, in PySCF, 2 runs (2 atoms): 4 to 7 s each on 4 vCPUs (AMD EPYC).", "def2-TZVPD single points in PySCF, in four functionals in SMD water, and in ωB97M-V also in C-PCM and a vacuum, 5 runs (34 atoms): 750 to 984 s each on 8 vCPUs (AMD EPYC, Intel Xeon).", "def2-TZVPD single points in PySCF, in four functionals in SMD water, and in ωB97M-V also in C-PCM and a vacuum, 5 runs (2 to 17 atoms): 5 to 277 s each on 4 vCPUs (AMD EPYC)."]}